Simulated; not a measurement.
{"material": "amorphous Sb₃₆Ge₃₄Te₃₀", "family": "selector and phase-change alloys", "design": {"base": "Ge", "second": "Sb", "second_percent": 36, "third": "Te", "third_percent": 30, "fourth": null, "fourth_percent": 0}, "nominal_atomic_percent": {"Ge": 34.0, "Sb": 36.0, "Te": 30.0}, "method": "A learned potential (a NEP) cooled 6 melts of about 100 atoms (starting temperature 1200 K) at 0.7 K/ps, under 0.3 GPa, and another, PET-MAD, annealed them. r²SCAN+rVV10 then relaxed each glass's atoms and volume at 0 K. The melts were cooled under a load, which was chosen to bring six trial glasses near their measured densities. So fast a quench leaves more disorder than a real glass has, and the composition may really crystallise or unmix. VASP then calculated the cells in r²SCAN+rVV10 at one k-point, without spin. A cell counts as relaxed if no force is over 0.15 eV/Å. A learned potential proposes how the ions follow a strain or a field, and directions in which it slides are pinned. That can leave one cell's modulus a fifth too high. The moduli are Voigt's averages, an upper bound. Neighbours are counted within 0.4 Å of the sum of their covalent radii but not across four-membered rings, and their means are over the atoms. The mean bond length averages each kind of bond's median. The formation energy is from the elements' crystals and molecules, whose runs had their own cutoff and k-meshes, with no correction. The electrons' responses are plain r²SCAN's. The spectrum is of independent electrons on a finer mesh, with the empty bands raised by HSE06's shift. Tauc's line is fitted where α is 100,000 to 400,000 per cm. The index is at 1550 nm, from that spectrum alone. The index leaves out the defects' absorption, below the Tauc gap or under 0.25 eV in r²SCAN. A nearly gapless cell's index can be a fifth from the others'.", "check_against_measurements": {"summary": "Against measurements on chalcogenide films and glasses, this method's mean error, and its root-mean-square error in a change, were: density 3% low and 4% (32 cases, and 1 with no value); Young's modulus 14% low and 20% (32 cases); index 7% high and 11% (18 cases); dielectric constant κ 4% high and 24% (8 cases, and 2 with no value); Tauc gap 22% low and 29% (27 cases). Over amorphous materials of all sorts, they were 1% high and 2% for 50 bond lengths, and 1% high and 13% for 53 coordination numbers. Between like materials the Tauc gap did no better than predicting no change. There were too few cases to judge dielectric constant κ. No formation energy or thermal conductivity was compared.", "properties": {"density": {"bar": "met", "least_change_taken_as_resolved": "10%"}, "Young's modulus": {"bar": "missed, with an error in a change of 20%, against a bar of 13% and 44% for predicting no change", "least_change_taken_as_resolved": "22%"}, "refractive index": {"bar": "missed, with an error in a change of 11%, against a bar of 3.5% and 22% for predicting no change", "least_change_taken_as_resolved": "13%"}, "mean bond length": {"bar": "missed, with an error in a change of 2.7% among films, against a bar of 2% and 22% for predicting no change", "least_change_taken_as_resolved": "4%"}, "mean coordination number": {"bar": "missed, with an error in a change of 13% (15% among films), against a bar of 10% and 69% for predicting no change", "least_change_taken_as_resolved": "17%"}}, "failed": {"Tauc gap, between like materials": "an error in a change of 29%, against a bar of 9% and 24% for predicting no change"}}, "caution": "Some of these results are doubtful; see the notes after them.", "density_g_per_cm3": {"mean": 5.794, "standard_error": 0.033, "cells": 6}, "youngs_modulus_gpa": {"mean": 35.042, "standard_error": 1.647, "cells": 6}, "refractive_index": {"mean": 5.415, "standard_error": 0.101, "cells": 4}, "mean_coordination": {"mean": 3.15, "standard_error": 0.022, "cells": 6}, "mean_bond_length_angstrom": {"mean": 2.738, "standard_error": 0.006, "cells": 6}, "formation_energy_ev_per_atom": {"mean": 0.098, "standard_error": 0.003, "cells": 6}, "reuss_lower_bound_on_youngs_modulus_gpa": 33.105, "neighbours": {"Ge": {"Ge": {"number": 1.314, "median_distance_angstrom": 2.497}, "Sb": {"number": 1.23, "median_distance_angstrom": 2.709}, "Te": {"number": 1.235, "median_distance_angstrom": 2.683}}, "Sb": {"Ge": {"number": 1.162, "median_distance_angstrom": 2.709}, "Sb": {"number": 1.333, "median_distance_angstrom": 2.917}, "Te": {"number": 0.745, "median_distance_angstrom": 2.906}}, "Te": {"Ge": {"number": 1.4, "median_distance_angstrom": 2.683}, "Sb": {"number": 0.894, "median_distance_angstrom": 2.906}, "Te": {"number": 0.033, "median_distance_angstrom": 2.883}}}, "notes_on_the_results": {"remarks": ["Cell 1 gave no response to a field. Its gap in r²SCAN is under 0.25 eV, which is too narrow for a finite field.", "Cell 2 gave no response to a field. Its gap in r²SCAN is under 0.25 eV, which is too narrow for a finite field.", "Cell 3 gave no response to a field. Its gap in r²SCAN is under 0.25 eV, which is too narrow for a finite field.", "Cell 4's response to a field is kept, but is doubtful. Its gap in r²SCAN is under 0.25 eV on the spectrum's finer mesh, and defect levels often inflate such a cell's ε∞, which here is 24.9.", "HSE06's highest filled and lowest empty levels at Γ, which may be a defect's, lie 0.44, 0.35, 0.44, 0.60 eV apart in the cells. It puts the six levels on each side of the gap 0.21 eV further apart, on average, than r²SCAN does.", "No Tauc gap is given, since the fitted line ends below the cells' lowest transitions.", "The cells' own indices are 5.685, 5.225, 5.322, 5.426, and those cells' mean density is 5.767 g/cm³.", "These cells' mean spectrum absorbs at the index's wavelength (α is about 100,000 cm⁻¹), so that figure is the real part."]}, "run_times": ["melt and quench on a learned NEP in LAMMPS, and an anneal on PET-MAD-S 1.6, 6 runs (100 atoms): 1,065 to 1,153 s each on 4 vCPUs (AMD EPYC).", "r²SCAN+rVV10 relaxation in VASP, 6 runs (100 atoms): 576 to 2,291 s each on 16 vCPUs (AMD EPYC).", "r²SCAN response to a field in VASP, with no result, 3 runs: 60 to 96 s each on 16 vCPUs (AMD EPYC, Intel Xeon).", "r²SCAN+rVV10 elastic constants in VASP, 6 runs (100 atoms): 758 to 3,307 s each on 16 vCPUs (AMD EPYC, Intel Xeon).", "HSE06 levels in VASP, 4 runs (100 atoms): 146 to 217 s each on 16 vCPUs (AMD EPYC, Intel Xeon).", "r²SCAN optical spectrum in VASP, 4 runs (100 atoms): 316 to 713 s each on 16 vCPUs (AMD EPYC, Intel Xeon).", "r²SCAN response to a field in VASP (100 atoms): 1,866 s on 16 vCPUs (Intel Xeon).", "r²SCAN+rVV10 force constants in VASP (100 atoms): 480 s on 16 vCPUs (Intel Xeon)."]}